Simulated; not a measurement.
{"formula": "ZrTaFe", "space_group": "Amm2", "property": "electric field gradients and quadrupole couplings", "method": {"name": "r²SCAN", "program": "dft", "known_error": "In our tests on 74 crystals, none a known magnet or with a U, 83 quadrupole couplings lay typically 10% from the measured ones, but small ones can be far off, and in four salts with nearly degenerate d orbitals Fe's Mössbauer splittings were mostly 1.6 to 3 times too large."}, "notes": ["The gradients are for atoms at rest. Vzz is the tensor's principal value of largest size. A coupling is the size of eQVzz/h, for the isotope's tabulated quadrupole moment Q (Stone, IAEA, INDC(NDS)-0833, 2021). A site's number counts its element's sites in the structure's order.", "Spin–orbit coupling is left out, which can move the gradients at and beside Ta. In our tests it moved some heavy elements' by next to nothing, and Bi's in Bi₂Se₃ by over half.", "The remaining notes are on the crystal's structure and ground state.", "r²SCAN puts the magnetic metals Cr, Fe and Co too low in energy beside many of their compounds, so one that has been made can seem unstable, most of all where that element is among its competing phases.", "r²SCAN can give a metal moments that are too large, or that the real one lacks, and can choose the wrong order."], "caution": "The crystal's structure or ground state is in some doubt; see the notes after the results.", "values": {"sites": {"Zr1": {"Vzz_1e21_V_per_m2": -1.52, "asymmetry": 0.78, "isotope": "91Zr", "quadrupole_coupling_size_MHz": 6.45, "highest_NQR_line_MHz": 1.77}, "Zr2": {"Vzz_1e21_V_per_m2": 2.13, "asymmetry": 0.08, "isotope": "91Zr", "quadrupole_coupling_size_MHz": 9.05, "highest_NQR_line_MHz": 2.71}, "Ta1": {"Vzz_1e21_V_per_m2": -13.2, "asymmetry": 0.28, "isotope": "181Ta", "quadrupole_coupling_size_MHz": 1009, "highest_NQR_line_MHz": 215}, "Ta2": {"Vzz_1e21_V_per_m2": 9.74, "asymmetry": 0.21, "Vzz_axis": "at 80° to its shortest bond (to Fe)", "isotope": "181Ta", "quadrupole_coupling_size_MHz": 747, "highest_NQR_line_MHz": 159}, "Fe1": {"Vzz_1e21_V_per_m2": -1.84, "asymmetry": 0.26}, "Fe2": {"Vzz_1e21_V_per_m2": -3.71, "asymmetry": 0.22}, "Fe3": {"Vzz_1e21_V_per_m2": -2.53, "asymmetry": 0.75}}}, "structure": {"cell": {"a": 8.648, "b": 5.404, "c": 8.97}, "sites": [["Zr", "4c", 0.1978, 0, 0], ["Zr", "4c", 0.3224, 0, 0.3294], ["Ta", "4c", 0.2618, 0, 0.6588], ["Ta", "4d", 0, 0.2443, 0.2615], ["Fe", "2a", 0, 0, 0.5068], ["Fe", "2b", 0.5, 0, 0.8378], ["Fe", "4e", 0.5, 0.2378, 0.0772]], "relaxed_in": "r²SCAN", "starting_structure": "a guess, made by putting other elements into another crystal's structure, and relaxing or resizing it with learned potentials"}, "ground_state": {"method": "r²SCAN", "program": "dft", "energy_above_hull_meV_per_atom": 67, "magnetic_order": "antiferromagnetic"}, "notes_on_the_results": {"notes": ["By Löwdin's projections, Ta1's d orbitals hold 4.25 electrons, and dxy + dx²−y² − (dxz + dyz)/2 − dz² is −0.05, with z along the axis of Vzz; Ta2's d orbitals hold 4.21 electrons, and dxy + dx²−y² − (dxz + dyz)/2 − dz² is −0.14, with z along the axis of Vzz. These counts move charge from anions to cations, so they compare only between sites with like neighbours, and to about 0.03 electron. A positive imbalance makes Vzz more positive, but uneven p orbitals, which aren't counted, often outweigh it.", "At Zr1, Zr2, Fe1, Fe2 and Fe3, a coarser mesh of k-points may change the gradient by up to a quarter, or by 0.04 × 10²¹ V/m² where it is small.", "The gradients are those of the magnetic state, whose order, uneven filling of the orbitals or slight distortion can give a site a gradient or an asymmetry that the structure's symmetry forbids. Where it makes a site's atoms differ, the largest is given. Vzz runs from −13.2 to −12.6 at Ta1, from −1.52 to +1.45 at Zr1 and from +1.95 to +2.13 at Zr2. An NQR line leaves out the hyperfine field of that order, which would split it.", "The remaining notes are on the crystal's structure and ground state.", "Another structure of this formula, one from OQMD in space group Imma, lies 23 meV per atom below the crystal."]}, "run_times": {"this_property": ["r²SCAN single point with electric field gradients, 2 runs (24 atoms, spin-polarised): 9.4 min (225 k-points) and 21 min (480 k-points) on 16 vCPUs (Intel Xeon).", "r²SCAN single point (24 atoms, 256 k-points, spin-polarised): 9.3 min on 16 vCPUs (Intel Xeon).", "Together these used 11 vCPU-hours."]}}